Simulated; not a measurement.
{"material": "Yb₃Si₅ on 6H-SiC(0001)", "family": "contacts to silicon carbide", "design": {"semiconductor": "6H-SiC", "face": "(0001)", "contact": "Yb3Si5"}, "name": "Yb₃Si₅ on 6H-SiC(0001)", "semiconductor": "6H-SiC", "semiconductor_face": "(0001)", "contact": "Yb3Si5", "contact_structure": "AlB₂ type with ordered vacancies", "contact_space_group": "P-62m", "spin": "none, so any magnetic order is left out", "terminating_element": null, "segregated_element": null, "method": "Periodic cells of alternating semiconductor and contact, each with two interfaces and its own orientation of the contact, which takes the strain. The learned potential PET-MAD chose each cell's endings and arrangement. Our DFT code then relaxed all but the semiconductor's middle in r²SCAN (PAW, 480 eV). A barrier joins r²SCAN's Fermi level to the bulk's HSE06 band edges through the electrostatic potential in that middle, with spin–orbit coupling in the valence edge. It is the named face's, and the interface energy is the mean of that face's and the opposite one's. The interface energy is against the bulk semiconductor and the strained contact, whose strain energy is r²SCAN's, at the chemical potentials given, which are in the middle of any range that is left free, and against the pure element for any added atoms. What any stress in that crystal adds to their difference is taken out. The comparison with measurements doesn't test that strain energy. The interface energy with no reservoir has each cell at the potentials that favour it least, of those that the two crystals allow. A relaxation has settled once its forces are under 0.12 eV/Å and the next step promises under 0.03 eV, or once they are under 0.35 eV/Å and two steps have gained under 0.03 eV.", "check_against_measurements": {"summary": "This method failed its comparison with measurements on such contacts. Against 8 published barriers of cleanly laid or reacted contacts on bare 6H-SiC, it was 0.39 eV off (root mean square), and 0.18 eV too high on average. Seven more, on oxygen-covered 3C-SiC, were 0.71 eV too low. Over all 15, the difference between two contacts was 0.51 eV off, which is worse than the 0.41 eV of predicting none, and had the right sign in only 12 of 23 pairs that differ by 0.2 eV or more. Most compounds, and interface energies, are unchecked. The calculated gaps are 0.11 to 0.14 eV under the measured ones in Hara's thesis (Kyoto University). So these values are this method's, and aren't known to be a real contact's.", "properties": {}}, "notes": ["on this polar face the barrier is rough, as the potential's slope in the semiconductor's middle is followed in a straight line to the face", "every interface is clean and at 0 K; the search lets the outer 3 to 4 Å of each crystal mix, which for a reactive metal can take up most or all of the contact, as that may be only 11 Å thick", "the search is short and can miss the lowest arrangement, and the barriers have no image lowering or band bending", "the k-mesh is shifted to leave out the zone's centre, so states at a band's very edge aren't sampled; a negative barrier means that the Fermi level lies in the band, and its size is rough", "VASP supplied the band edges' small steps from the k-mesh to the true extrema, and the spin–orbit shift", "the search could add or remove outer atoms, so the element that meets the contact needn't be the one that usually ends this face"], "electron_barrier_eV": 0.91, "hole_barrier_eV": 1.99, "hse06_band_gap_eV": 2.91, "interface_energy_J_per_m2": 1.71, "interface_energy_with_no_reservoir_J_per_m2": 1.81, "values_are": "means over the cells", "cells_without_a_result": 0, "barrier_standard_error_eV": 0.3, "barrier_standard_error_is": "from these cells' scatter", "chemical_potentials_against_the_elements_eV": {"Si": -0.36, "C": -0.36, "Yb": -0.99}, "cells": [{"contact_face": "(10-10)", "contact_strains_percent": [5.9, -1.1], "area_angstrom2": 57.4, "formula": "C63Si93Yb16", "electron_barrier_eV": 1.22, "hole_barrier_eV": 1.69, "interface_energy_J_per_m2": 1.79, "rough_electron_barrier_at_the_opposite_face_eV": 1.75, "k_mesh": [4, 4, 1], "largest_force_eV_per_angstrom": 0.08, "relaxation_settled": true, "thickest_mixed_layer_angstrom": 0.0, "contact_atoms": 44, "contact_atoms_over_3.6_angstrom_from_the_semiconductors": 30, "structure_from_the_learned_potential": {"lattice_angstrom": [[-1.538, 7.993, 0.0], [-6.153, -5.329, 0.0], [0.843, 3.467, 40.22]], "species": ["Si", "Yb", "Yb", "Si", "Si", "Si", "Yb", "Yb", "Si", "Si", "Si", "Si", "Si", "C", "C", "C", "C", "C", "C", "C", "Si", "Si", "Si", "Si", "Si", "Si", "Si", "C", "C", "C", "C", "C", "C", "C", "Si", "Si", "Si", "Si", "Si", "Si", "Si", "C", "C", "C", "C", "C", "C", "C", "Si", "Si", "Si", "Si", "Si", "Si", "Si", "C", "C", "C", "C", "C", "C", "C", "Si", "Si", "Si", "Si", "Si", "Si", "Si", "C", "C", "C", "C", "C", "C", "C", "Si", "Si", "Si", "Si", "Si", "Si", "Si", "C", "C", "C", "C", "C", "C", "C", "Si", "Si", "Si", "Si", "Si", "Si", "Si", "C", "C", "C", "C", "C", "C", "C", "Si", "Si", "Si", "Si", "Si", "Si", "Si", "C", "C", "C", "C", "C", "C", "C", "Si", "Si", "Si", "Si", "Si", "Si", "Si", "C", "C", "C", "C", "C", "C", "C", "Si", "Si", "Si", "Si", "Si", "Si", "Si", "Si", "Si", "Si", "Si", "Si", "Yb", "Yb", "Si", "Si", "Si", "Yb", "Yb", "Si", "Si", "Si", "Yb", "Yb", "Si", "Si", "Yb", "Yb", "Si", "Si", "Si", "Si", "Yb", "Yb", "Si", "Si", "Si", "Si", "Yb", "Yb"], "cartesian_positions_angstrom": [[-0.788, 1.369, -16.81], [-6.133, -1.662, -14.98], [-3.038, 0.814, -14.804], [-6.097, 1.373, -14.888], [-3.048, -2.19, -14.547], [-3.163, 3.9, -14.503], [-5.949, 3.572, -12.93], [-1.989, 6.055, -12.793], [-2.947, 2.907, -12.315], [-3.674, -1.433, -12.319], [-4.621, 0.821, -12.207], [-1.251, 1.248, -12.269], [-6.11, -1.877, -12.111], [-3.07, 3.519, -10.473], [-3.096, -1.749, -10.49], [-1.511, 0.913, -10.388], [-6.154, 3.54, -10.376], [-4.628, 0.871, -10.331], [-1.548, 6.211, -10.34], [-6.156, -1.777, -10.27], [-4.643, 4.421, -9.863], [-1.516, -0.888, -9.816], [-6.199, 1.794, -9.787], [-1.554, 4.469, -9.77], [-3.065, 1.76, -9.747], [-6.105, -3.581, -9.733], [-4.619, -0.89, -9.706], [-4.602, 4.45, -7.922], [-1.557, -0.88, -7.894], [-3.075, 1.779, -7.867], [-6.154, 1.772, -7.863], [-1.552, 4.432, -7.866], [-4.607, -0.893, -7.84], [-6.152, -3.559, -7.842], [-4.622, 2.673, -7.259], [-3.082, 5.335, -7.257], [-4.605, -2.678, -7.24], [-1.542, 7.983, -7.241], [-6.163, 0.002, -7.238], [-1.535, 2.665, -7.232], [-3.073, 0.002, -7.229], [-4.61, -2.669, -5.343], [-6.155, -0.003, -5.341], [-3.077, 0.003, -5.338], [-4.615, 2.669, -5.353], [-0.005, -0.005, -5.341], [-1.54, 2.664, -5.337], [-3.08, 5.332, -5.352], [-6.153, -3.556, -4.724], [-1.542, 4.442, -4.723], [-4.616, -0.89, -4.723], [-6.154, 1.777, -4.726], [-1.54, -0.89, -4.72], [-3.079, 1.78, -4.722], [-4.612, 4.441, -4.722], [-6.153, -3.553, -2.831], [-1.538, 4.441, -2.831], [-4.615, -0.888, -2.831], [-6.153, 1.776, -2.831], [-1.538, -0.888, -2.831], [-3.077, 1.776, -2.831], [-4.615, 4.441, -2.831], [-1.538, 0.888, -2.204], [-3.077, 3.553, -2.204], [-6.153, -1.776, -2.204], [-1.538, 6.217, -2.204], [-3.077, -1.776, -2.204], [-4.615, 0.888, -2.204], [-6.153, 3.553, -2.204], [-1.538, 0.888, -0.317], [-3.077, 3.553, -0.317], [-6.153, -1.776, -0.317], [-1.538, 6.217, -0.317], [-3.077, -1.776, -0.317], [-4.615, 0.888, -0.317], [-6.153, 3.553, -0.317], [-4.615, -2.664, 0.314], [-6.153, 0.0, 0.314], [-3.077, 0.0, 0.314], [-4.615, 2.664, 0.314], [0.0, 0.0, 0.314], [-1.538, 2.664, 0.314], [-3.077, 5.329, 0.314], [-4.615, -2.664, 2.206], [-6.153, 0.0, 2.206], [-3.077, 0.0, 2.206], [-4.615, 2.664, 2.206], [0.0, 0.0, 2.206], [-1.538, 2.664, 2.206], [-3.077, 5.329, 2.206], [-1.538, 0.888, 2.831], [-3.077, 3.553, 2.831], [-6.153, -1.776, 2.831], [-1.538, 6.217, 2.831], [-3.077, -1.776, 2.831], [-4.615, 0.888, 2.831], [-6.153, 3.553, 2.831], [-1.54, 0.889, 4.725], [-3.078, 3.551, 4.725], [-6.154, -1.772, 4.722], [-1.539, 6.221, 4.724], [-3.077, -1.778, 4.722], [-4.613, 0.887, 4.719], [-6.152, 3.554, 4.722], [-6.153, -3.549, 5.34], [-1.542, 4.445, 5.346], [-4.613, -0.886, 5.344], [-6.148, 1.778, 5.344], [-1.544, -0.888, 5.348], [-3.08, 1.774, 5.352], [-4.613, 4.438, 5.35], [-6.153, -3.548, 7.228], [-6.141, 1.777, 7.234], [-1.546, 4.449, 7.238], [-4.61, -0.884, 7.238], [-1.549, -0.888, 7.243], [-4.609, 4.438, 7.25], [-3.084, 1.769, 7.254], [-7.688, 2.656, 7.835], [-4.608, -2.658, 7.848], [-1.547, 2.67, 7.848], [-6.154, -0.0, 7.857], [-3.079, 5.336, 7.886], [-4.613, 2.667, 7.891], [-3.08, -0.004, 7.897], [-7.678, 2.649, 9.7], [-1.552, 2.668, 9.735], [-6.162, -0.005, 9.742], [-4.606, -2.655, 9.746], [-3.088, 5.344, 9.807], [-4.603, 2.676, 9.829], [-3.089, -0.013, 9.847], [-6.153, -3.566, 10.268], [-6.172, 1.763, 10.422], [-1.534, 4.436, 10.422], [-4.667, -0.898, 10.426], [-4.629, 4.466, 10.427], [-1.494, -0.867, 10.434], [-3.057, 1.777, 10.425], [-6.156, -3.619, 12.539], [-1.095, -0.549, 12.81], [-5.139, 4.78, 12.871], [-2.517, 1.349, 12.858], [-5.12, -1.362, 12.868], [-2.097, 4.417, 13.332], [-5.667, 1.773, 13.358], [-3.07, 2.144, 15.064], [-4.564, 3.998, 15.114], [-6.011, -0.492, 15.198], [-2.99, -0.962, 15.173], [-6.055, -3.551, 15.408], [-2.26, 7.498, 17.185], [-5.248, -1.374, 17.275], [-2.297, 1.312, 17.233], [-2.258, 4.421, 17.18], [-5.352, 1.781, 17.201], [-1.504, 6.654, 19.282], [-4.558, 3.976, 19.221], [-3.02, -0.938, 19.263], [-6.081, -3.574, 19.259], [-6.118, -0.437, 19.266], [-3.013, 2.171, 19.319], [-0.718, -0.475, 21.309], [-3.788, -3.135, 21.316], [-2.255, 4.377, 21.346], [-5.304, 1.762, 21.361], [-2.241, 1.298, 21.398], [-5.344, -1.342, 21.309], [-1.531, 6.635, 23.388], [-4.499, 3.982, 23.331], [-3.036, -0.868, 23.445], [-6.124, -3.592, 23.481]]}, "structure_relaxed_in_r2scan": {"lattice_angstrom": [[-1.538, 7.993, 0.0], [-6.153, -5.329, 0.0], [0.773, 3.504, 39.326]], "species": ["Si", "Yb", "Yb", "Si", "Si", "Si", "Yb", "Yb", "Si", "Si", "Si", "Si", "Si", "C", "C", "C", "C", "C", "C", "C", "Si", "Si", "Si", "Si", "Si", "Si", "Si", "C", "C", "C", "C", "C", "C", "C", "Si", "Si", "Si", "Si", "Si", "Si", "Si", "C", "C", "C", "C", "C", "C", "C", "Si", "Si", "Si", "Si", "Si", "Si", "Si", "C", "C", "C", "C", "C", "C", "C", "Si", "Si", "Si", "Si", "Si", "Si", "Si", "C", "C", "C", "C", "C", "C", "C", "Si", "Si", "Si", "Si", "Si", "Si", "Si", "C", "C", "C", "C", "C", "C", "C", "Si", "Si", "Si", "Si", "Si", "Si", "Si", "C", "C", "C", "C", "C", "C", "C", "Si", "Si", "Si", "Si", "Si", "Si", "Si", "C", "C", "C", "C", "C", "C", "C", "Si", "Si", "Si", "Si", "Si", "Si", "Si", "C", "C", "C", "C", "C", "C", "C", "Si", "Si", "Si", "Si", "Si", "Si", "Si", "Si", "Si", "Si", "Si", "Si", "Yb", "Yb", "Si", "Si", "Si", "Yb", "Yb", "Si", "Si", "Si", "Yb", "Yb", "Si", "Si", "Yb", "Yb", "Si", "Si", "Si", "Si", "Yb", "Yb", "Si", "Si", "Si", "Si", "Yb", "Yb"], "cartesian_positions_angstrom": [[-0.671, 1.287, -16.256], [-6.116, -1.627, -14.737], [-3.004, 0.824, -14.55], [-6.04, 1.312, -14.422], [-3.064, -2.147, -14.563], [-3.157, 3.95, -14.426], [-5.905, 3.679, -12.858], [-2.12, 6.027, -12.661], [-2.899, 2.874, -12.324], [-3.675, -1.421, -12.339], [-4.614, 0.882, -12.253], [-1.181, 1.167, -12.234], [-6.168, -1.902, -12.063], [-3.062, 3.523, -10.492], [-3.1, -1.742, -10.491], [-1.508, 0.915, -10.359], [-6.163, 3.545, -10.402], [-4.647, 0.876, -10.366], [-1.548, 6.207, -10.355], [-6.156, -1.788, -10.236], [-4.65, 4.423, -9.869], [-1.514, -0.887, -9.801], [-6.204, 1.798, -9.795], [-1.546, 4.471, -9.758], [-3.069, 1.76, -9.752], [-6.103, -3.583, -9.706], [-4.622, -0.884, -9.71], [-4.6, 4.452, -7.931], [-1.556, -0.882, -7.888], [-3.082, 1.781, -7.876], [-6.155, 1.774, -7.875], [-1.555, 4.432, -7.864], [-4.607, -0.887, -7.847], [-6.149, -3.562, -7.831], [-4.626, 2.675, -7.263], [-3.083, 5.334, -7.254], [-4.603, -2.674, -7.242], [-1.539, 7.981, -7.237], [-6.163, 0.005, -7.244], [-1.536, 2.664, -7.233], [-3.073, 0.003, -7.233], [-4.608, -2.667, -5.346], [-6.155, -0.003, -5.346], [-3.076, 0.005, -5.341], [-4.615, 2.671, -5.357], [-0.004, -0.007, -5.341], [-1.541, 2.663, -5.34], [-3.081, 5.332, -5.351], [-6.153, -3.556, -4.724], [-1.542, 4.442, -4.724], [-4.615, -0.889, -4.723], [-6.153, 1.776, -4.725], [-1.54, -0.889, -4.72], [-3.079, 1.78, -4.722], [-4.613, 4.441, -4.722], [-6.153, -3.553, -2.831], [-1.538, 4.441, -2.831], [-4.615, -0.888, -2.831], [-6.153, 1.776, -2.831], [-1.538, -0.888, -2.831], [-3.077, 1.776, -2.831], [-4.615, 4.441, -2.831], [-1.538, 0.888, -2.204], [-3.077, 3.553, -2.204], [-6.153, -1.776, -2.204], [-1.538, 6.217, -2.204], [-3.077, -1.776, -2.204], [-4.615, 0.888, -2.204], [-6.153, 3.553, -2.204], [-1.538, 0.888, -0.317], [-3.077, 3.553, -0.317], [-6.153, -1.776, -0.317], [-1.538, 6.217, -0.317], [-3.077, -1.776, -0.317], [-4.615, 0.888, -0.317], [-6.153, 3.553, -0.317], [-4.615, -2.664, 0.314], [-6.153, 0.0, 0.314], [-3.077, 0.0, 0.314], [-4.615, 2.664, 0.314], [0.0, 0.0, 0.314], [-1.538, 2.664, 0.314], [-3.077, 5.329, 0.314], [-4.615, -2.664, 2.206], [-6.153, 0.0, 2.206], [-3.077, 0.0, 2.206], [-4.615, 2.664, 2.206], [0.0, 0.0, 2.206], [-1.538, 2.664, 2.206], [-3.077, 5.329, 2.206], [-1.538, 0.888, 2.831], [-3.077, 3.553, 2.831], [-6.153, -1.776, 2.831], [-1.538, 6.217, 2.831], [-3.077, -1.776, 2.831], [-4.615, 0.888, 2.831], [-6.153, 3.553, 2.831], [-1.537, 0.888, 4.729], [-3.073, 3.549, 4.729], [-6.151, -1.774, 4.726], [-1.536, 6.219, 4.73], [-3.074, -1.78, 4.726], [-4.611, 0.886, 4.722], [-6.149, 3.552, 4.725], [-6.149, -3.551, 5.35], [-1.537, 4.443, 5.355], [-4.609, -0.887, 5.352], [-6.144, 1.776, 5.353], [-1.54, -0.89, 5.356], [-3.077, 1.771, 5.358], [-4.609, 4.436, 5.356], [-6.145, -3.551, 7.24], [-6.134, 1.773, 7.246], [-1.538, 4.444, 7.25], [-4.606, -0.887, 7.249], [-1.54, -0.89, 7.255], [-4.604, 4.435, 7.258], [-3.077, 1.769, 7.263], [-7.676, 2.651, 7.856], [-4.601, -2.662, 7.862], [-1.538, 2.667, 7.869], [-6.149, -0.001, 7.886], [-3.071, 5.329, 7.898], [-4.607, 2.664, 7.91], [-3.076, -0.005, 7.902], [-7.665, 2.642, 9.719], [-1.535, 2.659, 9.761], [-6.154, -0.002, 9.768], [-4.602, -2.66, 9.769], [-3.071, 5.337, 9.822], [-4.596, 2.674, 9.85], [-3.085, -0.012, 9.858], [-6.148, -3.583, 10.279], [-6.157, 1.754, 10.521], [-1.506, 4.435, 10.49], [-4.669, -0.893, 10.419], [-4.614, 4.46, 10.436], [-1.488, -0.871, 10.419], [-3.05, 1.782, 10.428], [-6.141, -3.717, 12.56], [-1.124, -0.619, 12.789], [-5.184, 4.788, 12.923], [-2.524, 1.367, 12.88], [-5.26, -1.351, 12.854], [-2.194, 4.404, 13.328], [-5.815, 1.904, 13.452], [-3.169, 2.176, 15.018], [-4.622, 4.085, 15.186], [-6.057, -0.485, 15.042], [-3.064, -0.892, 15.01], [-6.144, -3.444, 15.284], [-2.241, 7.458, 16.807], [-5.158, -1.441, 17.065], [-2.289, 1.287, 17.045], [-2.211, 4.382, 17.028], [-5.34, 1.713, 17.052], [-1.536, 6.684, 18.928], [-4.631, 4.041, 18.79], [-3.02, -0.853, 19.015], [-6.169, -3.566, 19.006], [-6.13, -0.421, 18.946], [-3.069, 2.214, 19.079], [-0.785, -0.406, 20.933], [-3.797, -3.112, 20.894], [-2.276, 4.45, 20.889], [-5.378, 1.789, 20.938], [-2.333, 1.386, 21.19], [-5.364, -1.328, 20.962], [-1.504, 6.574, 22.879], [-4.441, 3.93, 22.844], [-3.032, -0.995, 22.887], [-6.016, -3.62, 22.93]]}}, {"contact_face": "(11-21)", "contact_strains_percent": [6.7, 0.6], "area_angstrom2": 65.6, "formula": "C72Si96Yb15", "electron_barrier_eV": 0.61, "hole_barrier_eV": 2.3, "interface_energy_J_per_m2": 1.63, "rough_electron_barrier_at_the_opposite_face_eV": 1.68, "k_mesh": [4, 4, 1], "largest_force_eV_per_angstrom": 0.046, "relaxation_settled": true, "thickest_mixed_layer_angstrom": 0.0, "contact_atoms": 39, "contact_atoms_over_3.6_angstrom_from_the_semiconductors": 25, "structure_from_the_learned_potential": {"lattice_angstrom": [[-1.538, 7.993, 0.0], [-7.692, -2.664, 0.0], [0.469, -4.059, 36.032]], "species": ["Yb", "Yb", "Yb", "Si", "Si", "Si", "Yb", "Si", "Yb", "Yb", "Si", "Si", "C", "C", "C", "C", "C", "C", "C", "C", "Si", "Si", "Si", "Si", "Si", "Si", "Si", "Si", "C", "C", "C", "C", "C", "C", "C", "C", "Si", "Si", "Si", "Si", "Si", "Si", "Si", "Si", "C", "C", "C", "C", "C", "C", "C", "C", "Si", "Si", "Si", "Si", "Si", "Si", "Si", "Si", "C", "C", "C", "C", "C", "C", "C", "C", "Si", "Si", "Si", "Si", "Si", "Si", "Si", "Si", "C", "C", "C", "C", "C", "C", "C", "C", "Si", "Si", "Si", "Si", "Si", "Si", "Si", "Si", "C", "C", "C", "C", "C", "C", "C", "C", "Si", "Si", "Si", "Si", "Si", "Si", "Si", "Si", "C", "C", "C", "C", "C", "C", "C", "C", "Si", "Si", "Si", "Si", "Si", "Si", "Si", "Si", "C", "C", "C", "C", "C", "C", "C", "C", "Si", "Si", "Si", "Si", "Si", "Si", "Si", "Si", "C", "C", "C", "C", "C", "C", "C", "C", "Si", "Si", "Si", "Si", "Si", "Si", "Si", "Si", "Si", "Si", "Si", "Si", "Si", "Yb", "Yb", "Yb", "Si", "Si", "Si", "Yb", "Yb", "Yb", "Si", "Si", "Si", "Si", "Si", "Yb", "Yb", "Yb", "Si", "Si", "Si", "Si", "Si"], "cartesian_positions_angstrom": [[-8.221, 2.284, -15.143], [-6.349, 5.613, -15.006], [-2.836, 1.002, -14.952], [-7.653, -0.727, -14.572], [-3.324, 6.038, -14.222], [-5.233, 2.807, -14.204], [-2.14, 3.586, -12.499], [-6.183, 4.044, -12.346], [-1.525, 7.709, -12.361], [-5.977, 0.22, -12.344], [-4.788, 6.232, -12.27], [-3.052, 0.726, -11.86], [-6.135, 3.589, -10.477], [-7.701, 0.908, -10.48], [-6.187, -1.748, -10.454], [-1.652, 0.844, -10.434], [-4.496, 0.876, -10.4], [-4.616, 6.167, -10.365], [-1.545, 6.223, -10.353], [-3.044, 3.552, -10.235], [-7.728, -0.854, -9.865], [-6.161, 1.8, -9.866], [-7.711, 4.467, -9.803], [-4.573, 4.403, -9.766], [-4.637, -0.932, -9.769], [-1.507, 4.476, -9.75], [-3.077, 7.052, -9.744], [-3.072, 1.843, -9.631], [-6.14, 1.783, -7.939], [-7.718, -0.893, -7.925], [-7.682, 4.449, -7.89], [-4.621, -0.893, -7.877], [-4.628, 4.439, -7.856], [-3.091, 7.1, -7.854], [-1.518, 4.444, -7.838], [-3.073, 1.767, -7.783], [-6.17, 0.0, -7.286], [-0.002, 0.001, -7.264], [-7.68, 2.673, -7.256], [-3.073, 5.318, -7.235], [-6.158, 5.328, -7.237], [-4.624, 2.667, -7.228], [-1.527, 2.672, -7.223], [-3.084, -0.014, -7.217], [-6.16, 0.004, -5.371], [-7.683, 2.668, -5.351], [-3.082, -0.008, -5.329], [-4.623, 2.664, -5.336], [-6.156, 5.331, -5.341], [-0.001, 0.001, -5.357], [-1.534, 2.663, -5.331], [-3.078, 5.325, -5.338], [-7.69, -0.89, -4.726], [-1.533, 4.442, -4.724], [-4.623, -0.888, -4.724], [-6.156, 1.775, -4.724], [-7.692, 4.442, -4.726], [-3.076, 7.102, -4.723], [-3.078, 1.775, -4.721], [-4.618, 4.442, -4.72], [-7.692, -0.888, -2.831], [-1.538, 4.441, -2.831], [-4.615, -0.888, -2.831], [-6.153, 1.776, -2.831], [-7.692, 4.441, -2.831], [-3.077, 7.105, -2.831], [-3.077, 1.776, -2.831], [-4.615, 4.441, -2.831], [-1.538, 0.888, -2.204], [-3.077, 3.553, -2.204], [-6.153, -1.776, -2.204], [-7.692, 0.888, -2.204], [-1.538, 6.217, -2.204], [-4.615, 6.217, -2.204], [-4.615, 0.888, -2.204], [-6.153, 3.553, -2.204], [-1.538, 0.888, -0.317], [-3.077, 3.553, -0.317], [-6.153, -1.776, -0.317], [-7.692, 0.888, -0.317], [-1.538, 6.217, -0.317], [-4.615, 6.217, -0.317], [-4.615, 0.888, -0.317], [-6.153, 3.553, -0.317], [-6.153, 0.0, 0.314], [-7.692, 2.664, 0.314], [-3.077, 0.0, 0.314], [-4.615, 2.664, 0.314], [-6.153, 5.329, 0.314], [0.0, 0.0, 0.314], [-1.538, 2.664, 0.314], [-3.077, 5.329, 0.314], [-6.153, 0.0, 2.206], [-7.692, 2.664, 2.206], [-3.077, 0.0, 2.206], [-4.615, 2.664, 2.206], [-6.153, 5.329, 2.206], [0.0, 0.0, 2.206], [-1.538, 2.664, 2.206], [-3.077, 5.329, 2.206], [-1.538, 0.888, 2.831], [-3.077, 3.553, 2.831], [-6.153, -1.776, 2.831], [-7.692, 0.888, 2.831], [-1.538, 6.217, 2.831], [-4.615, 6.217, 2.831], [-4.615, 0.888, 2.831], [-6.153, 3.553, 2.831], [-1.536, 0.88, 4.731], [-3.075, 3.552, 4.72], [-6.151, -1.776, 4.72], [-7.698, 0.885, 4.729], [-1.541, 6.219, 4.729], [-4.606, 6.221, 4.731], [-4.62, 0.892, 4.709], [-6.153, 3.561, 4.729], [-7.688, -0.898, 5.347], [-1.545, 4.445, 5.348], [-4.612, -0.88, 5.329], [-6.157, 1.779, 5.334], [-7.698, 4.445, 5.348], [-3.07, 7.102, 5.374], [-3.082, 1.77, 5.329], [-4.604, 4.444, 5.347], [-4.611, -0.872, 7.21], [-3.087, 1.767, 7.21], [-6.158, 1.78, 7.22], [-7.702, 4.447, 7.251], [-7.689, -0.903, 7.251], [-4.6, 4.448, 7.25], [-1.548, 4.449, 7.252], [-3.067, 7.101, 7.315], [-1.554, 2.655, 7.811], [-6.151, 5.349, 7.81], [-4.618, 2.659, 7.84], [-6.149, 0.008, 7.84], [-7.687, 2.663, 7.855], [-3.087, 0.008, 7.87], [-3.073, 5.32, 7.933], [-9.219, 5.332, 7.933], [-1.569, 2.647, 9.666], [-6.152, 5.366, 9.665], [-4.622, 2.655, 9.727], [-6.148, 0.013, 9.728], [-7.673, 2.655, 9.75], [-3.103, 0.016, 9.786], [-9.209, 5.339, 9.979], [-3.076, 5.305, 9.979], [-4.649, -0.895, 10.374], [-3.087, 1.81, 10.376], [-7.708, -0.777, 10.371], [-4.72, 4.399, 10.375], [-7.571, 4.401, 10.398], [-1.444, 4.358, 10.4], [-6.139, 1.77, 10.436], [-3.131, 7.136, 10.501], [-8.118, 0.522, 12.404], [-6.046, 4.11, 12.408], [-2.26, -0.473, 12.8], [-2.395, 1.862, 12.822], [-5.89, 6.476, 12.819], [-3.068, 4.766, 13.047], [-7.203, -2.391, 13.035], [-5.347, 1.313, 13.309], [-8.741, 3.264, 15.14], [-3.27, 2.41, 15.134], [-5.266, -1.037, 15.126], [-7.953, 0.356, 15.61], [-5.816, 4.043, 15.638], [-2.304, -0.458, 15.789], [-2.795, 4.57, 16.086], [-8.429, 5.455, 16.056], [-5.931, 1.65, 17.639], [-4.01, 5.276, 17.994], [-0.425, 0.84, 17.93], [-5.039, -1.218, 18.389], [-3.018, 2.288, 18.388], [-8.714, 3.259, 18.348], [-7.649, 0.383, 18.694], [-5.673, 3.751, 18.751], [-3.086, -0.056, 20.579], [-1.259, 3.631, 20.601], [-6.841, 4.53, 20.669]]}, "structure_relaxed_in_r2scan": {"lattice_angstrom": [[-1.538, 7.993, 0.0], [-7.692, -2.664, 0.0], [0.33, -3.918, 35.309]], "species": ["Yb", "Yb", "Yb", "Si", "Si", "Si", "Yb", "Si", "Yb", "Yb", "Si", "Si", "C", "C", "C", "C", "C", "C", "C", "C", "Si", "Si", "Si", "Si", "Si", "Si", "Si", "Si", "C", "C", "C", "C", "C", "C", "C", "C", "Si", "Si", "Si", "Si", "Si", "Si", "Si", "Si", "C", "C", "C", "C", "C", "C", "C", "C", "Si", "Si", "Si", "Si", "Si", "Si", "Si", "Si", "C", "C", "C", "C", "C", "C", "C", "C", "Si", "Si", "Si", "Si", "Si", "Si", "Si", "Si", "C", "C", "C", "C", "C", "C", "C", "C", "Si", "Si", "Si", "Si", "Si", "Si", "Si", "Si", "C", "C", "C", "C", "C", "C", "C", "C", "Si", "Si", "Si", "Si", "Si", "Si", "Si", "Si", "C", "C", "C", "C", "C", "C", "C", "C", "Si", "Si", "Si", "Si", "Si", "Si", "Si", "Si", "C", "C", "C", "C", "C", "C", "C", "C", "Si", "Si", "Si", "Si", "Si", "Si", "Si", "Si", "C", "C", "C", "C", "C", "C", "C", "C", "Si", "Si", "Si", "Si", "Si", "Si", "Si", "Si", "Si", "Si", "Si", "Si", "Si", "Yb", "Yb", "Yb", "Si", "Si", "Si", "Yb", "Yb", "Yb", "Si", "Si", "Si", "Si", "Si", "Yb", "Yb", "Yb", "Si", "Si", "Si", "Si", "Si"], "cartesian_positions_angstrom": [[-8.141, 2.289, -14.779], [-6.278, 5.517, -14.729], [-2.813, 0.928, -14.699], [-7.664, -0.745, -14.281], [-3.208, 5.995, -14.085], [-5.139, 2.692, -14.065], [-2.006, 3.617, -12.393], [-6.436, 3.748, -12.372], [-1.548, 7.756, -12.185], [-5.972, 0.165, -12.16], [-4.805, 6.451, -12.325], [-3.012, 0.876, -11.852], [-6.15, 3.579, -10.472], [-7.694, 0.907, -10.468], [-6.193, -1.74, -10.446], [-1.631, 0.859, -10.397], [-4.499, 0.894, -10.392], [-4.617, 6.186, -10.42], [-1.546, 6.23, -10.352], [-3.031, 3.546, -10.293], [-7.731, -0.851, -9.829], [-6.16, 1.814, -9.838], [-7.699, 4.47, -9.79], [-4.576, 4.411, -9.829], [-4.623, -0.926, -9.767], [-1.499, 4.484, -9.738], [-3.092, 7.061, -9.742], [-3.062, 1.847, -9.619], [-6.142, 1.783, -7.919], [-7.716, -0.89, -7.9], [-7.682, 4.45, -7.882], [-4.617, -0.891, -7.876], [-4.625, 4.443, -7.896], [-3.094, 7.1, -7.854], [-1.522, 4.444, -7.841], [-3.074, 1.777, -7.782], [-6.165, 0.0, -7.277], [-0.003, 0.001, -7.26], [-7.683, 2.673, -7.252], [-3.08, 5.32, -7.245], [-6.15, 5.328, -7.248], [-4.624, 2.678, -7.237], [-1.528, 2.674, -7.216], [-3.084, -0.008, -7.219], [-6.157, 0.004, -5.364], [-7.684, 2.669, -5.348], [-3.081, -0.004, -5.33], [-4.622, 2.669, -5.34], [-6.153, 5.332, -5.345], [-0.001, 0.0, -5.353], [-1.534, 2.666, -5.327], [-3.079, 5.325, -5.343], [-7.69, -0.889, -4.725], [-1.535, 4.444, -4.724], [-4.62, -0.888, -4.725], [-6.155, 1.777, -4.725], [-7.69, 4.444, -4.728], [-3.077, 7.103, -4.724], [-3.079, 1.778, -4.723], [-4.618, 4.443, -4.721], [-7.692, -0.888, -2.831], [-1.538, 4.441, -2.831], [-4.615, -0.888, -2.831], [-6.153, 1.776, -2.831], [-7.692, 4.441, -2.831], [-3.077, 7.105, -2.831], [-3.077, 1.776, -2.831], [-4.615, 4.441, -2.831], [-1.538, 0.888, -2.204], [-3.077, 3.553, -2.204], [-6.153, -1.776, -2.204], [-7.692, 0.888, -2.204], [-1.538, 6.217, -2.204], [-4.615, 6.217, -2.204], [-4.615, 0.888, -2.204], [-6.153, 3.553, -2.204], [-1.538, 0.888, -0.317], [-3.077, 3.553, -0.317], [-6.153, -1.776, -0.317], [-7.692, 0.888, -0.317], [-1.538, 6.217, -0.317], [-4.615, 6.217, -0.317], [-4.615, 0.888, -0.317], [-6.153, 3.553, -0.317], [-6.153, 0.0, 0.314], [-7.692, 2.664, 0.314], [-3.077, 0.0, 0.314], [-4.615, 2.664, 0.314], [-6.153, 5.329, 0.314], [0.0, 0.0, 0.314], [-1.538, 2.664, 0.314], [-3.077, 5.329, 0.314], [-6.153, 0.0, 2.206], [-7.692, 2.664, 2.206], [-3.077, 0.0, 2.206], [-4.615, 2.664, 2.206], [-6.153, 5.329, 2.206], [0.0, 0.0, 2.206], [-1.538, 2.664, 2.206], [-3.077, 5.329, 2.206], [-1.538, 0.888, 2.831], [-3.077, 3.553, 2.831], [-6.153, -1.776, 2.831], [-7.692, 0.888, 2.831], [-1.538, 6.217, 2.831], [-4.615, 6.217, 2.831], [-4.615, 0.888, 2.831], [-6.153, 3.553, 2.831], [-1.534, 0.878, 4.731], [-3.072, 3.55, 4.723], [-6.148, -1.779, 4.723], [-7.693, 0.884, 4.731], [-1.537, 6.217, 4.731], [-4.605, 6.218, 4.73], [-4.616, 0.889, 4.711], [-6.15, 3.556, 4.731], [-7.686, -0.899, 5.351], [-1.54, 4.442, 5.355], [-4.608, -0.884, 5.335], [-6.152, 1.776, 5.343], [-7.694, 4.441, 5.355], [-3.068, 7.1, 5.375], [-3.077, 1.768, 5.335], [-4.603, 4.441, 5.351], [-4.605, -0.88, 7.214], [-3.078, 1.763, 7.214], [-6.15, 1.774, 7.229], [-7.692, 4.44, 7.257], [-7.683, -0.903, 7.25], [-4.598, 4.44, 7.251], [-1.538, 4.442, 7.257], [-3.062, 7.097, 7.315], [-1.546, 2.65, 7.831], [-6.145, 5.343, 7.832], [-4.608, 2.651, 7.856], [-6.14, 0.001, 7.856], [-7.678, 2.656, 7.88], [-3.084, 0.004, 7.881], [-3.069, 5.31, 7.934], [-9.209, 5.331, 7.934], [-1.558, 2.642, 9.689], [-6.143, 5.356, 9.689], [-4.607, 2.65, 9.736], [-6.138, 0.001, 9.736], [-7.663, 2.648, 9.772], [-3.097, 0.011, 9.793], [-9.2, 5.336, 9.951], [-3.068, 5.298, 9.952], [-4.64, -0.9, 10.408], [-3.079, 1.802, 10.407], [-7.692, -0.786, 10.391], [-4.705, 4.389, 10.393], [-7.575, 4.397, 10.429], [-1.442, 4.362, 10.429], [-6.127, 1.761, 10.483], [-3.115, 7.127, 10.482], [-8.082, 0.49, 12.475], [-6.004, 4.09, 12.479], [-2.148, -0.536, 12.777], [-2.365, 1.817, 12.88], [-5.834, 6.471, 12.877], [-3.061, 4.734, 12.955], [-7.168, -2.381, 12.955], [-5.37, 1.322, 13.307], [-8.7, 3.242, 14.94], [-3.325, 2.421, 15.045], [-5.299, -0.996, 15.042], [-8.043, 0.316, 15.466], [-5.834, 4.142, 15.475], [-2.309, -0.452, 15.599], [-2.829, 4.625, 15.851], [-8.498, 5.459, 15.843], [-5.967, 1.664, 17.342], [-4.071, 5.385, 17.713], [-0.557, 0.823, 17.701], [-5.186, -1.234, 18.086], [-3.08, 2.426, 18.072], [-8.73, 3.261, 17.994], [-7.706, 0.394, 18.396], [-5.733, 3.801, 18.41], [-3.091, -0.005, 19.984], [-1.4, 3.752, 20.182], [-6.996, 4.619, 20.222]]}}], "notes_on_the_results": {"notes": ["the search could add or remove atoms at the chemical potentials given, as if from a reservoir, and the interface energy includes what that gained; had the two crystals been their only source, with pure elements left over, the same cells would give 1.81 J/m², or less if those elements reacted in turn", "the learned potential has this contact's own cell up to 6% from r²SCAN's, so its choice of cells is less sure"]}, "run_times": ["structure search with the learned potential PET-MAD, 2 runs (172 to 183 atoms): 691 to 1,253 s each on 16 vCPUs (AMD EPYC, Intel Xeon).", "r²SCAN relaxation in our DFT code, 2 runs (172 to 183 atoms): 1,344 to 2,096 s each on 16 vCPUs (AMD EPYC).", "r²SCAN single point in our DFT code, 2 runs (172 to 183 atoms): 1,141 to 1,574 s each on 16 vCPUs (AMD EPYC, Intel Xeon).", "r²SCAN relaxation of the bulk contact, strained and unstrained, in our DFT code, 2 runs (8 atoms): 333 to 484 s each on 4 vCPUs (Intel Xeon)."]}